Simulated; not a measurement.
{"formula": "Sc2RhIrIn4", "space_group": "Amm2", "property": "orbital make-up of the electronic states", "method": {"name": "r²SCAN, with Löwdin's projections of the states", "program": "our DFT code", "known_error": "In our tests on 61 crystals, our DFT code and VASP agreed within 0.05 eV on a centre and 1 point on a share nine times in ten, but another choice of orbitals often changes a share by 10 to 60% of itself, and typically moves a centre by 0.1 eV, or by 0.3 for an early metal's d and 0.7 for a metal's p."}, "notes": ["Our DFT code projects the states on free atoms' orbitals, made orthogonal by Löwdin's method, and our own script averages over energy, so counts and shares are approximate.", "A shell's centre is the mean energy of the middle 80% of its filled states, over all its element's atoms, and its marks are the means around their 10% and 90% points. Its count includes its share of the bonds, so a formally empty shell has one too.", "Energies are from the Fermi level, and states are counted down to −12 eV, or −17 for Sc 3d, In 5s and In 5p. A shell may have gaps between its marks, so its centre is a mean and needn't be a level. Weight in a distant band can pull a mark far out, and the centre too.", "Densities of states are of both spins, and are converged to about 5%, except beside narrow peaks and in dips. Those at the Fermi level are averaged over about 0.1 eV, so beside a steep edge they take in its tail.", "The rest of the states lies in shells that aren't named, such as most elements' outer s, or in no orbital, as between the atoms. Most metals' empty p shells aren't projected on, so their neighbours' counts and shares take in part of that weight.", "The d shell of Sc is wide enough to take in part of the neighbours' states, so its weight in the filled states and at the Fermi level can be too high.", "These states are calculated without spin–orbit coupling, which would split In 5p and Ir 5d."], "caution": "The crystal's structure or ground state is in some doubt; see the notes after the results.", "structure": {"cell": {"a": 8.626, "b": 3.778, "c": 9.983}, "sites": [["Sc", "2a", 0, 0, 0], ["Sc", "2b", 0.5, 0, 0.1436], ["Rh", "2a", 0, 0, 0.307], ["Ir", "2b", 0.5, 0, 0.8348], ["In", "4c", 0.2029, 0, 0.7109], ["In", "4c", 0.2949, 0, 0.4316]], "relaxed_in": "r²SCAN", "starting_structure": "a calculated one from the Open Quantum Materials Database"}, "values": {"filled_shells": {"Sc 3d": {"electrons_per_atom": 1.7, "centre_eV": -2.17, "lower_mark_eV": -5.1, "upper_mark_eV": -0.3}, "Rh 4d": {"electrons_per_atom": 8.5, "centre_eV": -2.5, "lower_mark_eV": -3.8, "upper_mark_eV": -1.2}, "Ir 5d": {"electrons_per_atom": 8.2, "centre_eV": -2.62, "lower_mark_eV": -4.2, "upper_mark_eV": -1.2}, "In 5s": {"electrons_per_atom": 1.1, "centre_eV": -6.12, "lower_mark_eV": -8.7, "upper_mark_eV": -1.9}, "In 5p": {"electrons_per_atom": 2.2, "centre_eV": -3.26, "lower_mark_eV": -7.1, "upper_mark_eV": -0.6}}, "states_at_the_fermi_level_per_eV_per_atom": 0.48, "mean_states_per_eV_per_atom_in_ranges_from_the_fermi_level": {"−1.5 to 0 eV": 0.57, "−0.3 to 0 eV": 0.46, "0 to 0.3 eV": 0.47, "0 to 1.5 eV": 0.55}, "shares_at_the_fermi_level_percent": {"In 5p": 36, "Sc 3d": 33, "Ir 5d": 9, "Rh 4d": 9, "In 5s": 5, "the rest": 9}, "states_at_the_fermi_level_per_eV_per_atom_of_its_element": {"Sc 3d": 0.63, "Rh 4d": 0.34, "Ir 5d": 0.35, "In 5s": 0.043, "In 5p": 0.35}}, "ground_state": {"method": "r²SCAN", "program": "our DFT code", "energy_above_hull_meV_per_atom": 57, "magnetic_order": "none"}, "notes_on_the_results": {"notes": ["Within 1.5 eV of the Fermi level the density of states, per eV and atom and averaged over about 0.1 eV, is highest (1.23) at the upper end of that range. Within 1.5 eV of the Fermi level it is lowest (0.31) at +0.75 eV.", "The remaining notes are on the crystal's structure and ground state.", "The crystal's relaxation moved far from the starting structure."]}, "run_times": {"this_property": ["Our DFT code, r²SCAN single point with density of states (8 atoms, 400 k-points, 2,888-point k-mesh for the density of states): 38 s on 16 vCPUs (AMD EPYC)."]}}